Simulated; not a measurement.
{"formula": "K2Pu2TiS6", "space_group": "C2/m", "property": "magnetic ground state among collinear orders", "method": {"name": "r²SCAN+rVV10", "program": "dft", "known_error": "On compounds of Ce, Yb and the actinides in our tests, it told rightly whether a magnet has a net moment or is an antiferromagnet in 29 of 41, and gave moments to 30 of 43 that have no magnetic order."}, "notes": ["The moments are spins alone, and a site's is that within a sphere whose radius is about 0.4 of its atom's shortest bond.", "A label such as S1 counts that element's sites, in the structure's order.", "The values with spin–orbit coupling rest on a further run, with no atom moved and the spins started along c. All the others leave it out. A small change in an actinide's spin doesn't show that the coupling matters little.", "The polarisation is averaged over about 0.1 eV.", "A partly filled 5f shell has several states in r²SCAN, and a calculation can end in one that is up to 0.1 eV per atom above the lowest, with another gap and another ranking of the magnetic orders.", "The moments on plutonium are the spins alone, without the orbital moment, which opposes the spin and is usually as large or larger. The real moments on plutonium, and their order, may be quite different, or they may vanish. With five 5f electrons plutonium's real moment is about 1 μB at most, and with six it is zero, so a larger spin here doesn't mean a larger real moment.", "The ground state's two gaps alone don't show whether spin–orbit coupling has inverted the bands.", "r²SCAN+rVV10 can give a metal moments that are too large, or that the real one lacks, and can choose the wrong order."], "caution": "Some of these results are doubtful; see the notes after them.", "values": {"magnetic_order": "ferromagnetic", "kind_of_order_is_decided_in_this_method": false, "net_moment_μB_per_formula_unit": 10.0, "magnetisation_T": 0.4, "site_moments_μB": {"Pu": 4.64, "Ti": 0.22, "S1": -0.05, "S2": -0.06}, "spin_polarisation_at_fermi_level_percent": 100, "whole_band_gap_of_the_insulating_spin_eV": 2.11, "with_spin_orbit": {"sizes_of_spin_moments_μB": {"Pu": 4.43, "Ti": 0.28}, "net_spin_moment_μB_per_formula_unit": 9.69}, "without_it_on_the_same_k_points": {"sizes_of_spin_moments_μB": {"Pu": 4.64, "Ti": 0.22}, "net_spin_moment_μB_per_formula_unit": 10.0}, "list_of_orders": [{"order": "spins opposed in none of the Pu–Pu pairs at 3.86 Å, none at 3.93 Å and all at 7.66 Å", "energy_meV_per_magnetic_atom": 0.0}, {"order": "parallel spins", "energy_meV_per_magnetic_atom": 0}, {"order": "spins opposed in none of the Pu–Pu pairs at 3.86 Å, half at 3.93 Å and none at 7.66 Å", "energy_meV_per_magnetic_atom": 5.4}, {"order": "spins opposed in none of the Pu–Pu pairs at 3.86 Å, half at 3.93 Å and half at 7.66 Å", "energy_meV_per_magnetic_atom": 7.7}, {"order": "spins opposed in all of the Pu–Pu pairs at 3.86 Å, half at 3.93 Å and half at 7.66 Å", "energy_meV_per_magnetic_atom": 15.7}]}, "structure": {"cell": {"a": 6.858, "b": 11.571, "c": 7.693, "beta": 107.6}, "sites": [["K", "4g", 0, 0.1721, 0], ["Pu", "4h", 0, 0.3333, 0.5], ["Ti", "2c", 0, 0, 0.5], ["S", "4i", 0.232, 0, 0.308], ["S", "8j", 0.2197, 0.1517, 0.695]], "relaxed_in": "r²SCAN+rVV10", "starting_structure": "a calculated one from the Alexandria database"}, "ground_state": {"method": "r²SCAN+rVV10", "program": "dft", "energy_above_hull_meV_per_atom": 48}, "notes_on_the_results": {"notes": ["By their coarse meshes of k-points, the list's energies can be several meV off.", "The magnetic order is undecided, since the lowest states are too close to rank with confidence. One of them has opposed spins and no net moment, and the values are for another.", "This is the lowest state found from 11 collinear starts. The list's distances and energies, per Pu, are from rougher runs with fewer k-points, on the structure relaxed from parallel spins. With the full k-points, and relaxed only where that promised a gain, the best other state lies 0.1 meV per Pu higher. The list leaves out further states, from +19.6 up.", "It is a half-metal, with its gap in the minority spin. r²SCAN puts the filled 5f levels of plutonium too high and the empty ones too low, which can close a gap, and then makes its magnetic order and spin polarisation unreliable.", "The ground state's bands, in r²SCAN+rVV10, touch or overlap only slightly, and that functional can close a real gap."]}}